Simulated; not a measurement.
{"fragment": "SiH2I", "formula": "SiH2I", "covered_by": "I*, 7 in the cell, or 5.6 a nm²", "face": "tetragonal MoSi₂(112)", "about": "Part of a network of reactions for the thermal atomic layer deposition of MoSi2 on itself. The slab was cut from the crystal at rev-vdW-DF2's lattice (a = 3.215, c = 7.867 Å), and is 8.3 Å thick, with its lowest 57% of atoms held and Si outermost. In rev-vdW-DF2 it had the lowest surface energy of 19 endings of 9 low-index faces that aren't polar, each in its smallest cell, at chemical potentials midway between those of the film's equilibria with its two neighbouring solids. In rev-vdW-DF2's tests of this slab with Cl, CO and an adatom, a finer k-mesh than the energies' moved an energy of adsorption by up to 0.02 eV (1.8%), a wider cell (where the site was the same) by 0.03 eV (2.3%), and more held layers by 0.09 eV (7.4%), where the percentages are of those energies' mean size. Its outer atoms shift off their symmetric places, in patterns that lie within 0.02 eV a cell of one another. The film is taken to be this form of the crystal, though it may grow in another, or be amorphous.", "method": "Plane-wave PAW DFT in our DFT code. rev-vdW-DF2 made the structures and vibrations, from starts that learned potentials proposed, and r²SCAN+rVV10, optB88-vdW and RPBE are single points on those structures. optB88-vdW is close kin to rev-vdW-DF2, so their agreement shows little. RPBE has no dispersion, so it binds large fragments too weakly, to the slab and to each other. A star marks what is adsorbed. Energies are electronic, with no zero-point energy unless they say so. PET-MAD ran with D3 dispersion. The slab is Mo24Si60, with its lowest 48 atoms held, in a cell of 1.24 nm² by 25 Å, with a dipole correction. Its k-mesh is 2×2 shifted for structures and 3×3 for energies, which are extrapolated from a Gaussian smearing of 0.2 eV. Each energy had a search for lower electronic states. rev-vdW-DF2's also tested for a magnet, and the other methods have spin only where it found one. In a bond or a structure the slab's atoms are marked (s) and the layer's (l), and z is from the slab's highest atom under the layer alone. Atoms count as bonded within 1.22 times the sum of their covalent radii plus 0.1 Å, and hollows of different stacking aren't told apart. Wavenumbers are with the slab held still, so by the reduced mass the stretch of a bond to one of its atoms is too low, by up to about half where that atom is much the lighter. The layer is held still too, so the stretch of a heavy atom's bond to one of its light atoms can be several times too low. The layer's copies are spectators, and whatever the equation names is added to them. Every structure has that same count, which stay whole on the slab but are arranged anew, and its energy is taken against the layer alone, as its own search arranged it, which needn't be the lowest way. What is added can squeeze the spectators into the rest of a small cell, which can cost more than on a wide face at this coverage. Only a metal atom that is added, bare or in a complex, may bond to spectators, and not if one of its ligands is their like. Any other bond to one counts as another species, and so as another step. Whether such a layer would form, or last at a process's temperature, isn't tested here.", "the_layer_alone_in_rev-vdW-DF2": {"copies_by_their_bonds": {"I to 1 Si": 6, "I to 1 Mo and 2 Si": 1}, "it_rebuilds_the_face": "It moves atoms of the slab by up to about 1.0 Å."}, "known_errors": ["Against 9 binding energies of H, O and small molecules on Ru, Rh and Ir, derived from measurements, the mean absolute error was 0.33 eV (29% of the mean size) in rev-vdW-DF2, 0.49 (43%) in r²SCAN+rVV10, 0.33 (29%) in optB88-vdW and 0.29 (25%) in RPBE. In rev-vdW-DF2, all of them were too strong. RPBE's error is mostly that of NH₃ and two alkanes, which it binds too weakly or not at all. In rev-vdW-DF2, 7 differences between them of over 0.2 eV (0.61 on average) were 25% off, and 100% had the right sign. So rev-vdW-DF2 missed our pass mark (0.2 eV and 25%, with differences under 50% off and 85% right in sign). Trends between faces are barely tested. No measured case had a halogen, a precursor or a large ligand, or was on Mo or a compound.", "That check is of clean faces. Among spectators only two values were checked, water's binding among O on Ru and CO's barrier to burning among O on Rh (with 0.44 of a layer, against the measured 0.5), and the mean absolute error was 0.18 eV (20% of the mean size) in rev-vdW-DF2, 0.33 (37%) in r²SCAN+rVV10, 0.18 (21%) in optB88-vdW and 0.27 (30%) in RPBE. These are too few for a pass.", "A lower arrangement may exist. A fragment that is no step's reactant has seldom had such a start.", "Of 161 random states and tops on covered faces, a search twice as long from another seed found one lower by over 0.1 eV for 29 (18%), by 1.12 eV at most, and only a higher one for 25. It found one for 1 of the 2 that had none.", "In 14 random cases with no spin in the narrower cells, VASP's r²SCAN+rVV10 gave the saddles' heights over their two ends within 0.008 eV of this program's on average (1.0% of their mean size), and 0.04 eV at worst."], "search": "The learned potential PET-MAD relaxed 124 starts, and then 64 changes to the lowest. Some were set aside, as it bonded to a spectator (27 starts); a spectator rose out of contact with the slab (10 starts); one of the slab's atoms left its site (8 starts); it broke up (3 starts). Another learned potential relaxed the lowest again. DFT relaxed 5 of the proposed structures.", "reaction": "SiH4(g) + HI(g) → SiH2I* + 1.5 H2(g)", "its_energy_eV": {"covered": {"rev-vdW-DF2": -0.81, "r²SCAN+rVV10": -0.92, "optB88-vdW": -0.9, "RPBE": 0.64, "range": "1.56 eV, 191% of their mean size (0.11 eV without RPBE)", "signs": "differ, but only by RPBE's"}, "clean": {"rev-vdW-DF2": -1.71, "r²SCAN+rVV10": -1.82, "optB88-vdW": -1.77, "RPBE": -1.13}}, "rise_from_the_clean_face_eV": {"rev-vdW-DF2": 0.9, "r²SCAN+rVV10": 0.9, "optB88-vdW": 0.88, "RPBE": 1.77, "range": "0.89 eV, 80% of their mean size (0.02 eV without RPBE)", "signs": "agree"}, "in_rev-vdW-DF2": {"bonded": "Si to 1 Si", "bonded_on_the_clean_face": "Si to 1 Si", "bonds_to_the_slab_Å": {"Si1–Si(s)": [2.4]}, "own_bonds_Å": {"Si1–H2": 1.49, "Si1–H3": 1.49, "Si1–I4": 2.48}, "bader_charge_e": 0.01, "bader_charges_e": {"Si1": 1.77, "H2": -0.63, "H3": -0.63, "I4": -0.49}, "work_function_eV": {"the_layer_alone": 5.22, "with_it": 5.08}, "wavenumbers_cm-1": "33 42 71 149 258 336 445 583 664 887 2155 2179", "to_the_nearest_spectators_Å": ["H3–I(l) 3.10", "Si1–I(l) 3.53", "Si1–I(l) 3.66"], "structure_Å": "Si1 0.00 0.00 2.39; H2 1.41 0.14 2.86; H3 -0.88 0.94 3.14; I4 -0.81 -2.29 2.91; Si(s) -0.35 0.22 0.02; I(l) -1.52 3.83 2.22; I(l) -3.24 0.20 1.01; I(l) 2.87 -1.99 1.29"}, "doubts": ["Some of these results are doubtful; see the notes after them."], "notes_on_the_results": {"doubts": ["SiH2I*, with the layer, moves an atom of the slab by about 0.99 Å, so it doesn't simply lie on the face as that was cut.", "In rev-vdW-DF2 1 of 5 starts of SiH2I* didn't stay as they were. The lowest of those bonded to a spectator, or changed or pushed off one, 0.25 eV above the given state."]}, "run_times": ["a search for a fragment's layers with the learned potential PET-MAD (102 atoms): 2,400 s on 16 vCPUs (AMD EPYC).", "anneals by molecular dynamics, and relaxations with a learned potential, and not DFT (91 atoms): 99 s on one shared H100.", "relaxations with a learned potential, and not DFT, 2 runs (91 to 95 atoms): 2 s each on one shared H100.", "rev-vdW-DF2 relaxation of a slab in our DFT code, 10 runs (91 to 95 atoms): 82 to 195 s each on 16 vCPUs (AMD EPYC, Intel Xeon).", "rev-vdW-DF2 single point on a slab in our DFT code, with a search for lower electronic states, 3 runs (91 to 95 atoms): 75 to 700 s each on 16 vCPUs (AMD EPYC, Intel Xeon).", "a search for a fragment's poses with the learned potential PET-MAD (88 atoms): 178 s on 16 vCPUs (AMD EPYC).", "a search for a fragment's poses among spectators with the learned potential PET-MAD (95 atoms): 619 s on 16 vCPUs (Intel Xeon).", "r²SCAN+rVV10 single point on a slab in our DFT code, with a search for lower electronic states, 2 runs (91 to 95 atoms): 192 to 239 s each on 16 vCPUs (AMD EPYC, Intel Xeon).", "optB88-vdW single point on a slab in our DFT code, with a search for lower electronic states, 2 runs (91 to 95 atoms): 60 to 120 s each on 16 vCPUs (AMD EPYC, Intel Xeon).", "RPBE single point on a slab in our DFT code, with a search for lower electronic states, 2 runs (91 to 95 atoms): 38 to 61 s each on 16 vCPUs (AMD EPYC).", "rev-vdW-DF2 force constants of an adsorbate by finite differences in our DFT code (95 atoms): 378 s on 16 vCPUs (Intel Xeon)."]}